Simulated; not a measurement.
{"formula": "Ag3NbS4", "space_group": "Pmn2_1", "property": "relaxed structure and formation energy", "method": {"name": "r²SCAN", "program": "dft", "known_error": "On compounds other than oxides and halides in our tests, it missed measured formation enthalpies by 0.06 eV per atom and volumes by 1.6% on average. Its competing phases and elements may have used any of our builds. Put on one zero, their energies agreed within 0.13 meV per atom in nine of ten, but about one magnetic run in fifty ended in another state."}, "notes": ["A learned potential took the relaxation's first steps, and DFT finished it. No distortion of lower symmetry was looked for, except any that an order of spins or orbitals brings, so the crystal may be unstable against one.", "The hull is built from a list of measured and predicted phases of these elements, in the same method. Most of those were relaxed by a learned potential and then loosely by DFT, which in a few left the potential's cell as it was.", "In our tests the cohesive energies of 22 transition metals missed by 0.4 eV per atom on average, and a compound carries its elements' errors in proportion.", "A label such as Ag1 counts that element's sites, in the structure's order.", "The formation energy is relative to fcc Ag, bcc Nb and orthorhombic S₈.", "r²SCAN puts Cu's and Ag's filled d levels too high, so such a compound's gap is typically 0.6 to 1.1 eV too narrow, and can close."], "structure": {"cell": {"a": 7.915, "b": 6.957, "c": 6.803}, "sites": [["Ag", "2a", 0, 0.1535, 0], ["Ag", "4b", 0.2488, 0.3236, 0.4932], ["Nb", "2a", 0, 0.8235, 0.5136], ["S", "2a", 0, 0.1332, 0.6298], ["S", "2a", 0, 0.8257, 0.178], ["S", "4b", 0.2388, 0.6675, 0.6244]], "relaxed_in": "r²SCAN", "before_relaxation": {"source": "a calculated one from the Open Quantum Materials Database", "space_group": "Pmn2_1", "cell": {"a": 7.977, "b": 7.016, "c": 6.83}, "sites": [["Ag", "2a", 0, 0.1516, 0], ["Ag", "4b", 0.2482, 0.3262, 0.4948], ["Nb", "2a", 0, 0.8242, 0.5131], ["S", "2a", 0, 0.1336, 0.6288], ["S", "2a", 0, 0.8244, 0.1766], ["S", "4b", 0.2389, 0.6693, 0.6246]]}}, "values": {"formation_energy_eV_per_atom": -0.554, "energy_above_hull_meV_per_atom": 9, "cohesive_energy_eV_per_atom": 3.91, "band_gap_eV": 1.44, "gap_is_direct": false, "least_direct_gap_eV": 1.69, "density_g_per_cm3": 4.83, "volume_Å3_per_atom": 23.41, "magnetic_order": "none", "dimensions_of_bonding": 3, "is_polar": true, "nearest_neighbours_Å": {"Nb–S": 2.28, "Ag–S": 2.51}, "neighbours": {"Ag1": "4 S (1 at 2.52, 2 at 2.56 and 1 at 2.58 Å) [AgS₄ tetrahedron, angles 106 to 115°]", "Ag2": "4 S (1 at 2.51, 2 at 2.55 and 1 at 2.57 Å) [AgS₄ tetrahedron, angles 102 to 118°]", "Nb": "4 S (1 at 2.28, 1 at 2.29 and 2 at 2.31 Å) [NbS₄ tetrahedron]", "S1": "1 Nb at 2.29 Å and 3 Ag (1 at 2.52 and 2 at 2.55 Å)", "S2": "1 Nb at 2.28 Å and 3 Ag (2 at 2.57 and 1 at 2.58 Å)", "S3": "1 Nb at 2.31 Å and 3 Ag (1 at 2.51, 1 at 2.55 and 1 at 2.56 Å)"}, "shortest_distances_of_other_pairs_Å": {"Ag–Ag": 3.87, "Ag–Nb": 3.96}, "lowest_mixture_of_other_formulas": [{"formula": "AgNbS3", "space_group": "Cmcm", "share_of_atoms": 0.625, "formation_energy_eV_per_atom": -0.794, "structure_is_by_analogy": true}, {"formula": "Ag2S", "space_group": "Cmcm", "share_of_atoms": 0.375, "formation_energy_eV_per_atom": -0.125, "structure_is_from": "the Materials Project"}], "energy_above_that_mixture_meV_per_atom": -11}, "notes_on_the_results": {"notes": ["Through its 4 S, each Ag shares corners with 8 Ag (Ag–S–Ag 97 to 112°) and 4 Nb. Through its 4 S, Nb shares corners with 12 Ag.", "The crystal lies 9 meV per atom above another structure of this formula, one built by analogy with a form of Cu₃NbS₄, in space group P-43m. That structure has a formation energy of −0.563 eV per atom and 27.8 Å³ per atom, and is listed with 8 atoms in its primitive cell. On its own mesh of k-points, that structure's gap is 1.9 eV in r²SCAN.", "No moments survive from a start with parallel spins.", "The band gap is indirect, from the zone-boundary point k = (0, 0.5, 0) to the zone-boundary point k = (0.5, 0.5, 0.5). The least direct gap lies at the zone-boundary point k = (0, 0.5, 0). Here k is in the reciprocal axes of the conventional cell."]}, "run_times": {"relaxation_and_ground_state": ["The learned potential PET-MAD, first guess at the structure, which DFT may not use (16 atoms): 12 s on 4 vCPUs (AMD EPYC).", "r²SCAN single point, 2 runs (16 atoms): 28 s (36 k-points, spin-polarised) and 32 s (96 k-points) on 4 vCPUs (AMD EPYC).", "r²SCAN relaxation (16 atoms, 36 k-points, 5 steps): 14 s on 16 vCPUs (AMD EPYC).", "r²SCAN single point with band energies, 2 runs (16 atoms, 36 k-points): 14 s (bands at 36 k-points) and 17 s (bands at 67 k-points) on 16 vCPUs (AMD EPYC).", "Together these used 17 vCPU-minutes."]}}